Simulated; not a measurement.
{"formula": "Cs2LiErBr6", "space_group": "R-3m", "property": "band gap", "method": {"name": "HSE06, without phonons or spin–orbit coupling", "program": "our DFT code"}, "notes": ["Real 4f levels can lie within the gap, and absorb light below it.", "The remaining notes are on the crystal's structure and ground state.", "Er is calculated as trivalent, with its 4f electrons held in the core, so their moment and levels are left out. Its PAW file is pslibrary's, regenerated with an added f projector that was set by agreement with VASP."], "values": {"band_gap_eV": 5.47, "gap_type": "direct", "valence_top_at": "Γ", "conduction_bottom_at": "Γ", "least_direct_gap_eV": 5.47}, "structure": {"cell": {"a": 7.689, "c": 38.495}, "sites": [["Cs", "6c", 0, 0, 0.1259], ["Cs", "6c", 0, 0, 0.2911], ["Li", "3a", 0, 0, 0], ["Li", "3b", 0, 0, 0.5], ["Er", "6c", 0, 0, 0.4142], ["Br", "18h", 0.1645, 0.8355, 0.4577], ["Br", "18h", 0.1643, 0.8357, 0.0407]], "relaxed_in": "r²SCAN+rVV10", "starting_structure": "a calculated one from the Alexandria database"}, "ground_state": {"method": "r²SCAN+rVV10", "program": "our DFT code", "energy_above_hull_meV_per_atom": 0, "band_gap_eV": 4.74, "magnetic_order_without_4f_moments": "none"}, "notes_on_the_results": {"on_the_method": {"known_error": "In our tests on ten ionic halides to which it gave 4 to 6 eV, HSE06 was 1.1 to 2.6 eV narrower than the measured band gap."}}, "run_times": {"this_property": ["Our DFT code, HSE06 single point with band energies (20 atoms, 16 k-points, bands at 2 k-points): 3.0 min on 16 vCPUs (Intel Xeon)."]}}